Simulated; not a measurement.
{"formula": "GdTiO3Cl", "space_group": "C2/m", "property": "Mössbauer parameters", "of": {"nucleus": "155Gd"}, "method": {"name": "r²SCAN", "program": "dft", "known_error": "In our tests its isomer shifts missed 17 measured ones by 0.02 mm/s on average, of a range of 0.7."}, "notes": ["The parameters are for atoms at rest. Velocities are for the γ ray of 86.5 keV. The coupling is eQVzz, for the ground level's tabulated quadrupole moment Q of +1270 mb (Stone, IAEA, INDC(NDS)-0833, 2021).", "The isomer shift is against a source in SmPd₃, from the density at the nucleus by a straight line that is fitted to the measured shifts of 17 sites. Thirteen of those sites are in closely related silicides, and none is in an oxide. In our tests on three metals, Vzz was 0.4 to 1.6 times the measured one.", "Spin–orbit coupling is left out, which can move the gradients at and beside Gd. In our tests it moved some heavy elements' by next to nothing, and Bi's in Bi₂Se₃ by over half.", "The gradients are those of the magnetic state, whose order, uneven filling of the orbitals or slight distortion can give a site a gradient or an asymmetry that the structure's symmetry forbids.", "The remaining notes are on the crystal's structure and ground state.", "In a wide-gap oxide of Ti, V, Nb, Ta, Mo or W, the gap in r²SCAN is typically 0 to 15% below the measured edge of absorption, by our tests.", "r²SCAN can choose the wrong magnetic order, or give one to a crystal that really has none."], "caution": "The crystal's structure or ground state is in some doubt; see the notes after the results.", "structure": {"cell": {"a": 9.748, "b": 3.916, "c": 10.017, "beta": 106.73}, "sites": [["Gd", "4i", 0.2207, 0, 0.2048], ["Ti", "4i", 0.3799, 0, 0.5671], ["O", "4i", 0.1678, 0, 0.4378], ["O", "4i", 0.35, 0, 0.7428], ["O", "4i", 0.4228, 0, 0.3781], ["Cl", "4i", 0.1121, 0, 0.9033]], "relaxed_in": "r²SCAN", "starting_structure": "a calculated one from the Materials Project"}, "values": {"sites": {"Gd": {"isomer_shift_mm_per_s": 0.54, "quadrupole_coupling_mm_per_s": -8.85, "Vzz_1e21_V_per_m2": -20.1, "asymmetry": 0.51, "Vzz_axis": "along b"}}}, "ground_state": {"method": "r²SCAN", "program": "dft", "energy_above_hull_meV_per_atom": 0, "magnetic_order": "antiferromagnetic", "kind_of_order_is_decided_in_this_method": false}, "notes_on_the_results": {"notes": ["No hyperfine field is given, since in our tests at Eu and Gd its contact part was 3 to 8 times the whole measured field.", "The remaining notes are on the crystal's structure and ground state.", "The magnetic order is undecided, since the lowest states are too close to rank with confidence.", "The gap depends on the order: in r²SCAN and on the same k-points, another state, with a net moment of 7.0 μB per formula unit, has a gap that is 0.07 eV narrower."]}, "run_times": {"this_property": ["r²SCAN single point with electric field gradients (24 atoms, 120 k-points, spin-polarised): 91 s on 16 vCPUs (Intel Xeon)."]}}